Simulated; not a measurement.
{"formula": "Ag2InAlTe4", "space_group": "I-4", "property": "point defect", "of": {"defect": "N on Te's site"}, "method": {"name": "DD-RSH-CAM supercell at one k-point, with the atoms held where r²SCAN+rVV10 left them after a search in PBEsol, and corrected for its size", "program": "VASP 6.6.1, with our DFT code for the band gap and the permittivities, and pydefect 0.10.1 for the correction", "known_error": "Four deep acceptors' levels were 0.4 to 1.2 eV deeper than measured."}, "notes": ["Charges from +1 to −1 were calculated, in a supercell of 48 atoms whose images lie 11.9 Å apart. There, at one mean-value k-point, away from Γ, VASP relaxed eight defect structures with PBEsol, and then, with r²SCAN+rVV10, the best at each charge that the defect held. A relaxation stops, often at its first step in the second functional, once it is predicted to gain under 4 meV more in the first or 8 meV in the second, and that gain is counted. One that runs out of steps may have up to 50 meV left. The size correction (after Kumagai and Oba) uses a static permittivity of 10.6 to 10.9 by axis.", "Only the nearest neighbours are listed, so longer bonds may be left out.", "A shallow level's depth isn't the hybrid's own, since the model takes its mass and permittivity from the study in r²SCAN.", "The remaining notes are on the crystal's structure and ground state.", "r²SCAN+rVV10 puts Cu's and Ag's filled d levels too high, so such a compound's gap is typically 0.6 to 1.1 eV too narrow, and can close.", "With spin–orbit coupling a gap in r²SCAN+rVV10 is usually too narrow, so it needn't be nearer the real one than the gap without."], "caution": "Some of these results are doubtful; see the notes after them.", "values": {"host_band_gap_eV": 1.84, "stable_charges": [0, -1], "transition_levels": [{"charges": "0/-1", "above_valence_band_eV": 0.05, "below_conduction_band_eV": 1.8, "kind": "shallow acceptor"}]}, "structure": {"cell": {"a": 6.407, "c": 12.401}, "sites": [["Ag", "2a", 0, 0, 0], ["Ag", "2c", 0, 0.5, 0.25], ["In", "2b", 0, 0, 0.5], ["Al", "2d", 0, 0.5, 0.75], ["Te", "8g", 0.2374, 0.2584, 0.8693]], "relaxed_in": "r²SCAN+rVV10", "starting_structure": "a calculated one, made by putting other elements into a structure from the Materials Project or the Crystallography Open Database and relaxing it with the learned potential PET-OMat"}, "ground_state": {"method": "r²SCAN+rVV10", "program": "our DFT code", "energy_above_hull_meV_per_atom": 0, "magnetic_order": "none"}, "notes_on_the_results": {"notes": ["VASP then ran DD-RSH-CAM on two of the defect's structures and on the perfect cell, with the atoms held. Those are the states that were stable in r²SCAN or might become so, and the hybrid hasn't tested any other charge. The valence-band top is the perfect cell's highest level, moved by r²SCAN's step from its k-point to the true top, and the gap of 1.8 eV is DD-RSH-CAM's by our DFT code. These values leave out spin–orbit coupling, which narrows the ground state's gap by 0.18 eV. DD-RSH-CAM's share of exact exchange falls from 100% at short range to 12% at long range, which is the inverse of the crystal's electronic permittivity, and is half way between at 0.4 Å.", "As the Fermi level rises through the gap, the defect's charge goes from 0 to −1. (0/−1) is shallow: no deeper state of its hole was found, and a hydrogen-like model with a calculated band mass of 0.38 free-electron masses binds it by roughly 0.046 eV. No positive state was found to be stable in the gap.", "Counting from the valence-band top, the study from r²SCAN+rVV10's energies, in HSE06's gap of 1.5 eV, has (0/−1) shallow, about 0.046 eV from the valence-band top by a hydrogen-like model.", "At a charge of −1, it has 1 Al at 1.81 Å, 1 In at 2.13 Å and 2 Ag at 2.24 Å, where Te had 1 Al at 2.63 Å, 2 Ag at 2.78 Å and 1 In at 2.80 Å, and lies 0.4 Å off the site, and 2 Ag atoms have moved 0.8 Å towards the defect's site.", "In DD-RSH-CAM some of the charge is in a band at a charge of 0, so that state is left out.", "These further numbers aren't settled. A state at a charge of 0 isn't counted, since some of the charge is in a band. If it is counted, then by DD-RSH-CAM's own states, at 0 and −1, (0/−1) lies 0.07 eV above the valence-band top. The energy of so spread a hole depends on the cell. At its one k-point, the perfect crystal's highest filled level lies 0.19 eV below the valence-band top, and the hole gains up to 0.19 eV by exchange with itself."]}, "run_times": {"this_property": ["Our DFT code, r²SCAN DFPT permittivity and Born charges with their ground state (8 atoms, 5×5×5 k-mesh, 7×7×7 k-mesh for the density and further k-points of its own for the field's response): 92 s on 16 vCPUs (AMD EPYC).", "Our DFT code, RPA@r²SCAN dielectric matrix at one q-point with its ground state (8 atoms, 4 k-points, 1,062 empty bands, 150 eV screening cutoff): 36 s on 16 vCPUs (AMD EPYC).", "Our DFT code, DD-RSH-CAM single point (8 atoms, 75 k-points): 70 s on 16 vCPUs (AMD EPYC).", "Our DFT code, DD-RSH-CAM's screened stand-in single point with band energies (8 atoms, 75 k-points, bands at 3 k-points): 1.8 min on 16 vCPUs (AMD EPYC).", "Our DFT code, r²SCAN single point, 2 runs (8 atoms): 15 s (36 k-points) and 30 s (144 k-points) on 4 vCPUs (Intel Xeon).", "Our DFT code, r²SCAN single point with band energies, 3 runs (8 atoms): from 8 s (36 k-points, bands at 3 k-points) to 37 s (36 k-points, bands at 49 k-points) on 4 vCPUs, summing to 64 s.", "Our DFT code, HSE06 single point with band energies (8 atoms, 75 k-points, bands at 3 k-points): 99 s on 16 vCPUs (AMD EPYC).", "Our DFT code, r²SCAN DFPT Γ-point phonons, permittivity and Born charges with their ground state (8 atoms, 5×5×5 k-mesh, 7×7×7 k-mesh for the density and further k-points of its own for the field's response): 2.3 min on 16 vCPUs (AMD EPYC).", "pydefect, finite-size charge corrections, 8 runs: 2 to 3 s each on 4 vCPUs (AMD EPYC), summing to 19 s.", "Its runs, timed or not, include those on the perfect crystal, and the semilocal search for the defect's structures."]}}